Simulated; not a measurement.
{"formula": "Cs2TlAs", "space_group": "Amm2", "property": "effective masses", "method": {"name": "r²SCAN+rVV10 without spin–orbit coupling or phonons, as the bare bands' conductivity masses, averaged over each edge's carriers at 300 K", "program": "The DFT code and BoltzTraP2 26.3.1", "known_error": "In our tests against HSE06 with spin–orbit coupling, r²SCAN's mean masses were 8% off for the electrons of 12 semiconductors and 13% off for the holes of nine, which were mostly too light."}, "notes": ["A carrier's mass is the harmonic mean over directions.", "The distance to the next band is the least at one k-point, among the states within 0.1 eV of the edge.", "Spin–orbit coupling on its heavy atoms can change the masses markedly.", "Coordinates of k are in the reciprocal axes of the conventional cell."], "caution": "The crystal's structure or ground state is in some doubt; see the notes after the results.", "structure": {"cell": {"a": 4.412, "b": 5.622, "c": 13.786}, "sites": [["Cs", "2a", 0, 0, 0], ["Cs", "2b", 0.5, 0, 0.3015], ["Tl", "2a", 0, 0, 0.7016], ["As", "2b", 0.5, 0, 0.5784]], "relaxed_in": "r²SCAN+rVV10", "starting_structure": "a calculated one from the Alexandria database"}, "values": {"electron_mass_mₑ": 0.79, "electron_masses_by_direction_mₑ": {"along b": 0.46, "along a": 0.73, "along c": 3.7}, "electron_density_of_states_mass_mₑ": 1.5, "effective_density_of_conduction_states_at_300_K_per_cm3": 4.6e+19, "conduction_bottom_at": "near k = (0, 0.54, 0)", "distance_to_the_next_conduction_band_eV": 1.33, "hole_mass_mₑ": 2.3, "hole_masses_by_direction_mₑ": {"along a": 1.8, "along b": 2.5, "along c": 3.2}, "hole_density_of_states_mass_mₑ": 3.9, "effective_density_of_valence_states_at_300_K_per_cm3": 2e+20, "valence_top_at": "near k = (0, 0.54, 0)", "distance_to_the_next_valence_band_eV": 0.43}, "ground_state": {"method": "r²SCAN+rVV10", "program": "dft", "energy_above_hull_meV_per_atom": 40, "magnetic_order": "none"}, "notes_on_the_results": {"notes": ["The remaining notes are on the crystal's structure and ground state.", "The crystal lies 40 meV per atom above another structure of this formula, one built by analogy with a form of Na₂TlAs, in space group P2_1/m.", "In r²SCAN+rVV10, a gap as narrow as this crystal's is often half the real one, or less."]}, "run_times": {"this_property": ["r²SCAN+rVV10 single point with band energies, 3 runs (4 atoms, 144 k-points): from 6 s (bands at 2 k-points) to 12 s (bands at 68 k-points) on 4 vCPUs (Intel Xeon), summing to 28 s.", "r²SCAN+rVV10 single point with band energies, 4 runs (4 atoms, 144 k-points): from 5 s (bands at 268 k-points) to 8 s (bands at 320 k-points) on 16 vCPUs (AMD EPYC), summing to 25 s.", "BoltzTraP2, band interpolation and Boltzmann transport (4 atoms, 3 bands, 626 irreducible k-points): 29 s on 4 vCPUs (Intel Xeon).", "Together these used 10 vCPU-minutes."]}}